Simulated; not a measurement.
{"film": "amorphous In₂O₃", "defect": "one added H", "method": "Plane-wave PAW DFT in VASP 6.6.1, with the potentials In_d, Ga_d_GW, Zn, O and H, at 450 eV, in a periodic amorphous cell of about 72 metal atoms, made self-consistent at the one k-point (¼, ¼, ¼). Each run begins with a rough one in PBEsol, which in a charged cell gives a BRMIX warning, as it starts from neutral atoms. Every run is a single point at a structure that r²SCAN relaxed in our DFT code, in a cell that a learned potential had quenched. A defect's structure is a minimum from a search about one site. It needn't be the lowest there, nor its charge the stable one. The cell has one defect for about 100 O, and a uniform background cancels any charge. Its O are matched to the perfect film's by the least movement, which also names any vacant site, and a distance from the defect is from the nearest of that site and its H. r²SCAN and LAK are meta-GGAs, and HSE06 is a screened hybrid. A shift is a core electron's binding energy, as XPS sees it, less its element's mean in the perfect cell. An initial-state shift has no hole, and is that of the depth of r²SCAN's 1s level, for the metals too. A shift with the hole comes from the cost in total energy of taking an electron from one atom's O 1s, In 3d, Ga 2p or Zn 2p shell and out of the cell, while the valence electrons relax, without spin, and the atoms and the other core electrons are held. That cost less the 1s level's depth is set against its mean over eight O, or two atoms of that metal, drawn at random from the perfect cell, and the difference is added to the initial-state shift. A defect's cell is aligned with the perfect one on the levels of the half of the atoms that lie furthest from the defect. The atoms described are any hydroxyl's O, the nearest metal to any H on metal and, where electrons are trapped, the nearby metal or pair of metals whose spheres gain most s electrons in r²SCAN. Beside an H, those must also match the metals that hold the electrons in our DFT code. If that leaves no O or no metal, the most changed one is added, which is that within 4 Å whose 1s level the defect moves most, up or down. In, Ga and Zn count as bonded to O within 2.65, 2.35 and 2.5 Å, and to H within 2.45, 2.2 and 2.25, and H to O within 1.3.", "film's_making": "The film is modelled by 7 cubic, periodic and stoichiometric cells of 180 atoms, with no surface and no hydrogen of their own. A learned potential cooled each from a melt, at 30 K/ps from 1,900 to 700 K, at no pressure. Most compositions were cooled more slowly, but those like this one then tend to crystallise. 5 more of this film's cells were dropped for beginning to crystallise. r²SCAN relaxed the cells to zero pressure, though a cube keeps a shear stress of about 1 GPa, and aged them: it put a vacancy (neutral, and +2) or a proton at each O, or a hydride beside each metal atom, relaxed, undid that and relaxed again, and kept any form that was over 0.04 eV lower with no O–O or metal–metal bond. A wider search can still find lower ones. A sputtered or ALD film isn't made so, and its structure may differ.", "known_errors": "An initial-state shift can have the wrong sign beside a defect: in our first 450 or so defects, r²SCAN's hole added 0.4 to 1.0 eV at a hydroxyl, and took 0.3 to 1.0 eV from a metal with trapped electrons, 0.2 ± 0.1 from a hydride's metal and 0.1 ± 0.2 from an O beside a vacancy. Beside a charged defect that was alone, with no free carriers, the shifts would be roughly 0.2 eV higher for each positive charge and lower for each negative one, which can be 100% of them, and that isn't added. The few drawn atoms leave the zero of the shifts with a hole unsure by about 0.04 eV, or 8% of a shift of 0.5 eV. In five defects' cells, a cutoff of 600 eV or four k-points moved r²SCAN's shifts by at most 0.01 eV, or 2% of their mean size. Between gases, such shifts were within about 5% of those of PySCF with all electrons, though each metal had only two or three gases. No larger cell was tried, and no second code has repeated a film.", "lab_check": "Against hydroxyls' measured O 1s shifts in eight crystalline hydroxides and oxyhydroxides, r²SCAN's were 14% (0.16 eV) off on average, mostly too small, which passes our bar of 25%. LAK's and HSE06's were 12% off. In amorphous InGaZnO₄, ZnGa₂O₄ and ZnAl₂O₄, seven separations of O 1s from a metal's line, less the same in that metal's own oxide, were 92% (0.23 eV) off in r²SCAN, which misses that bar, though the sources themselves scatter by 0.1 to 0.3 eV. The shifts of metal–metal bonds in GaSe and InSe had the right sign and were 33% too small, but are too few for a test. No shift at a vacancy or a hydride was checked.", "series": "XPS shifts: added H atoms in amorphous In₂O₃", "cell": {"name": "cell 1, site 159", "atoms_with_no_defect": "In72 O108", "side_Å": 13.46, "film's_density_g/cm³": 6.77}, "charge": "+1", "hydrogen_is": "a hydroxyl", "atoms_within_4_Å_of_the_defect_or_described_below,_by_their_numbers_in_this_cell,_xyz_in_Å": "H 180: 0.00 0.00 0.00; O 85: -0.71 0.03 0.70; O 116: 1.49 -0.45 -0.91; In 52: 0.66 0.15 2.49; In 32: -1.96 -1.74 -0.08; O 83: 0.26 1.95 -1.85; In 59: 0.34 2.83 0.04; O 159: 1.18 2.06 1.72; O 110: -2.62 0.17 -1.44; O 136: 1.56 -1.65 2.00; In 8: -2.75 1.18 0.49; O 165: -0.81 -2.51 -1.61; In 55: 2.58 -1.89 0.19; In 57: 0.91 -1.74 -2.53; In 14: 2.15 1.13 -2.15; In 17: -1.43 1.27 -2.94; O 88: -1.75 3.03 0.41; O 114: -1.70 -2.82 1.63; O 117: -3.43 -0.62 1.25; O 102: -0.75 -0.62 -3.79; O 122: -0.95 -0.58 3.78; O 109: 2.63 2.91 -0.70", "atoms": [{"line": "O 1s of atom 85", "is": "a hydroxyl's O", "neighbours_(and_how_many_O_each_metal_has)": "In at 2.25 Å (5 O), In at 2.30 Å (6 O), In at 2.35 Å (6 O); H at 0.996 Å", "from_the_defect_Å": 1.0, "in_the_perfect_film": "In at 2.15 Å (6 O), In at 2.15 Å (5 O), In at 2.22 Å (6 O), In at 2.60 Å (5 O)", "moved_from_there_Å": 0.27, "initial-state_shift_in_r²SCAN_eV": 0.83, "of_which_the_change_from_the_perfect_film_eV": 1.2, "shift_with_the_hole_eV": {"r²SCAN": 1.46, "LAK": 1.6, "HSE06": 1.45}}, {"line": "In 3d of atom 8", "is": "the most changed metal within 4 Å", "neighbours": "O at 2.07, 2.10, 2.18, 2.20, 2.35 and 2.49 Å; nearest metal In at 2.94 Å", "from_the_defect_Å": 3.03, "in_the_perfect_film": "O at 2.10, 2.12, 2.15, 2.23, 2.27 and 2.29 Å; nearest metal In at 2.90 Å", "moved_from_there_Å": 0.17, "initial-state_shift_in_r²SCAN_eV": 0.36, "of_which_the_change_from_the_perfect_film_eV": 0.44, "shift_with_the_hole_eV": {"r²SCAN": 0.35, "LAK": 0.38, "HSE06": 0.36}}], "other_atoms_within_4_Å": {"columns": "the atom (and its neighbours), its distance from the defect in Å, its initial-state shift in r²SCAN, and the change in that from the perfect film, in eV", "rows": ["O 116 (In3) 1.80 -0.17 0.24", "In 52 (5 O) 2.58 -0.02 0.24", "In 32 (6 O) 2.62 -0.13 0.06", "O 83 (In3) 2.70 -0.17 -0.12", "In 59 (5 O) 2.85 0.19 -0.01", "O 159 (In3) 2.93 -0.03 0.08", "O 110 (In4) 2.99 0.10 0.06", "O 136 (In3) 3.03 0.00 0.09", "O 165 (In3) 3.09 -0.36 -0.03", "In 55 (5 O) 3.20 -0.07 0.01", "In 57 (6 O) 3.20 -0.20 -0.04", "In 14 (6 O) 3.25 -0.09 0.11", "In 17 (6 O) 3.51 -0.22 -0.07", "O 88 (In4) 3.52 0.52 0.28", "O 114 (In3) 3.67 -0.24 0.24", "O 117 (In4) 3.70 0.40 0.15", "O 102 (In4) 3.91 0.28 0.06", "O 122 (In4) 3.94 0.44 0.17", "O 109 (In5, was In4) 3.98 0.18 0.08"]}, "initial-state_shifts_in_r²SCAN_of_the_cell's_107_O_other_than_a_hydroxyl's": {"mean_change_from_the_perfect_film_of_the_12_within_4_Å_eV": 0.11, "greatest_eV": {"here": 0.71, "at_the_same_sites_in_the_perfect_film": 0.79}, "number_over_+0.8_eV": {"here": 0, "at_the_same_sites_in_the_perfect_film": 0}}, "rough_addition_to_the_shifts_beside_the_defect_if_it_were_alone,_with_no_background_or_free_carriers,_as_a_point_charge_in_the_film's_calculated_static_permittivity_eV": 0.16, "mean_seconds_for_one_hole_on_16_vCPUs,_with_the_last_two_starting_from_r²SCAN's_orbitals": {"the start in PBEsol": 254, "r²SCAN": 414, "LAK": 589, "HSE06": 2536}, "run_times": ["r²SCAN ground state, with core levels and field gradients, in VASP, 2 runs (180 to 181 atoms): 549 to 620 s each on 16 vCPUs (AMD EPYC, Intel Xeon).", "single points with a core hole in r²SCAN, then LAK, then HSE06, in VASP, 2 runs (181 atoms): 3,417 to 4,173 s each on 16 vCPUs (AMD EPYC).", "LAK ground state, with core levels and field gradients, in VASP (181 atoms): 910 s on 16 vCPUs (AMD EPYC).", "HSE06 ground state, with core levels and field gradients, in VASP (181 atoms): 3,023 s on 16 vCPUs (AMD EPYC)."]}